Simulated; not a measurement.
{"material": "Zr2Cd", "space_group": "I4/mmm (139)", "method": "Plane-wave PAW DFT in our DFT code, on a perfect, fully ordered crystal, which may really be disordered, or stable only at another pressure or temperature. The main method, r²SCAN, relaxed it at 0 K within its space group, and searched its primitive cell for a lower electronic or magnetic state. Its Fermi surface is in r²SCAN, PBEsol, LAK (the meta-GGA of Lebeda, Aschebrock and Kümmel), HSE06 and r²SCAN with spin–orbit coupling, all from that structure and any moments, with no further search. Spin–orbit coupling is left out unless it's named. The interpolated bands were cut into sheets at a row of energies, for a thermal mean at 295 K, and Chambers's formula was summed over the electrons' semiclassical orbits on them, without magnetic breakdown. Except in any section on phonons, the scattering isn't calculated. Every state is assumed to have either the same mean free path λ or the same relaxation time, whose size then cancels from the weak-field Hall coefficient.", "definitions": "The Hall tensor R is that of E = (R B) × J, and is negative for electrons. Its mean is a third of its trace. The Hall density is 1/|eR|, from that mean, and counts the carriers only for a single round pocket. ρλ is the resistivity times an equal path, and its mean is that of the mean conductivity. The Hall mobility is the size of the mean R over the mean resistivity, so in an anisotropic metal it mixes directions. It's left out where the anisotropy is extreme, or puts it above the mobility for every choice of axes. The ballistic conductance is per area of the named plane. x lies along a, y in the plane of a and b, and z at right angles to both.", "tests": "Our tests, as shares of a Hall tensor's largest component (or of 0.5e-10 m³/C, if that is more), for assumed scattering: in the main method, finer meshes and sheets moved about 4,000 metals' tensors at 0 K by a median 0.3%, about one in 100 by over 10%, and the worst by 56%. Our own sum over the triangles stands in for the orbits where the usual sheets failed, where ρλ differs over tenfold between directions, or where the tensors at 0 and 295 K lie very far apart. In PBEsol, VASP with BoltzTraP2 repeated 131 cells of up to 8 atoms within a median 2.5% for equal paths and 5% for equal times, though a tenth were over about 20% off, and the worst 73%. The finer settings moved the mean transverse magnetoresistance at 100 T nm by a median 0.3% of itself and up to 20%, where it's over 0.001%. HSE06's k-mesh is twice as coarse as the others', and neither it nor the phonons' meshes were tested.", "lab_check": "Our Hall coefficients missed their lab check, which was fixed beforehand for equal paths. In 15 nonmagnetic compounds at room temperature, two of them silicides and none an aluminide, the main method's differed from the measured ones by a median 59%, with one sign wrong, and 5 of 14 elements' signs were wrong too. For equal times the compounds' differed by 57%, with no sign wrong. With the phonons' own scattering they differed by 39%, with no sign wrong, in the 14 that gave a value. Most of the measurements are of films or were read off figures, and three doubtful ones were left out. Other studies of three of our worst misses, which we looked for only afterwards, differ from those used by up to tenfold and lie nearer to ours, so these figures may overstate our errors up to twofold.", "series": ["Crystals in I4/mmm with 1 Cd and 2 X in the primitive cell: Hall coefficients", "Crystals in I4/mmm with 2 Zr and 1 X in the primitive cell: Hall coefficients"], "doubts": ["Some of these results are doubtful; see the notes after them."], "with_the_phonons'_scattering": {"method": "The linearised Boltzmann equation was solved at 295 K, at each functional's own 0 K lattice and without spin–orbit coupling, with harmonic phonons and their couplings from density-functional perturbation theory. It leaves out thermal expansion, anharmonicity, defects and all other scattering. The mean free path is ρλ over the resistivity, averaged over three axes.", "by_method": {"r²SCAN": {"Hall_coefficient_1e-10_m3_C": {"field along a": 9.54, "field along c": 0.304, "mean": 6.46}, "resistivity_uohm_cm": {"along a": 39.4, "along c": 45.8, "mean": 41.3}, "mean_free_path_nm": 3.22, "Hall_mobility_cm2_V_s": 16.0, "cell_lengths_A": [3.095, 3.095, 13.945]}, "PBEsol": {"Hall_coefficient_1e-10_m3_C": {"field along a": 6.01, "field along c": -0.647, "mean": 3.79}, "resistivity_uohm_cm": {"along a": 26.8, "along c": 29.4, "mean": 27.6}, "mean_free_path_nm": 4.69, "Hall_mobility_cm2_V_s": 14.0, "cell_lengths_A": [3.036, 3.036, 13.882]}, "RPBE": {"Hall_coefficient_1e-10_m3_C": {"field along a": 7.45, "field along c": 0.881, "mean": 5.26}, "resistivity_uohm_cm": {"along a": 36.6, "along c": 41.4, "mean": 38.1}, "mean_free_path_nm": 3.67, "Hall_mobility_cm2_V_s": 14.0, "cell_lengths_A": [3.125, 3.125, 14.211]}}, "the_resistivity's_lab_check": "This method missed its lab check. At room temperature the main method differed from the measured phonon-limited resistivities of 10 compounds by a factor of 1.6 on average (7 too low). Studies of one compound can differ by 70%. It differed from 16 less certain values, most of which include defects' resistance, by a factor of 1.9 on average (15 too low)."}, "Hall_coefficient_at_295_K_for_assumed_scattering_1e-10_m3_C": {"r²SCAN": {"equal_mean_free_paths": {"field along a": 4.68, "field along c": -0.821, "mean": 2.85}, "equal_relaxation_times": {"field along a": 6.77, "field along c": -0.804, "mean": 4.25}}, "PBEsol": {"equal_mean_free_paths": {"field along a": 3.54, "field along c": -0.818, "mean": 2.09}, "equal_relaxation_times": {"field along a": 6.32, "field along c": -0.742, "mean": 3.97}}, "LAK": {"equal_mean_free_paths": {"field along a": 5.89, "field along c": -2.06, "mean": 3.24}, "equal_relaxation_times": {"field along a": 7.84, "field along c": -1.05, "mean": 4.88}}, "HSE06": {"equal_mean_free_paths": {"field along a": 6.88, "field along c": -3.11, "mean": 3.55}, "equal_relaxation_times": {"field along a": 8.62, "field along c": -1.34, "mean": 5.3}}, "r²SCAN with spin–orbit coupling": {"equal_mean_free_paths": {"field along a": 4.71, "field along c": -0.866, "mean": 2.85}, "equal_relaxation_times": {"field along a": 6.78, "field along c": -0.876, "mean": 4.23}}}, "its_mean_for_equal_paths": {"sign": "All 5 methods with a value have it positive, though they share that assumption.", "range_across_methods_1e-10_m3_C": 1.46, "as_percent_of_their_mean_size": 50.0}, "from_that_mean": {"r²SCAN": {"sign": "as of holes", "Hall_density_1e22_per_cm3": 2.19, "Hall_density_per_atom": 0.488, "Hall_mobility_for_each_nm_of_path_cm2_V_s": 2.2}, "PBEsol": {"sign": "as of holes", "Hall_density_1e22_per_cm3": 2.99, "Hall_density_per_atom": 0.666, "Hall_mobility_for_each_nm_of_path_cm2_V_s": 1.6}, "LAK": {"sign": "as of holes", "Hall_density_1e22_per_cm3": 1.93, "Hall_density_per_atom": 0.429, "Hall_mobility_for_each_nm_of_path_cm2_V_s": 2.36}, "HSE06": {"sign": "as of holes", "Hall_density_1e22_per_cm3": 1.76, "Hall_density_per_atom": 0.391, "Hall_mobility_for_each_nm_of_path_cm2_V_s": 2.4}, "r²SCAN with spin–orbit coupling": {"sign": "as of holes", "Hall_density_1e22_per_cm3": 2.19, "Hall_density_per_atom": 0.487, "Hall_mobility_for_each_nm_of_path_cm2_V_s": 2.19}}, "by_band_in_r²SCAN_for_equal_paths": {"about": "The bands near the Fermi level, upwards in energy, but for those with next to no part. Two that a screw axis sticks together on a face of the zone count as one.", "bands": [{"percent_of_the_conductivity": 54.1, "part_of_the_mean_Hall_coefficient_1e-10_m3_C": 5.49}, {"percent_of_the_conductivity": 45.9, "part_of_the_mean_Hall_coefficient_1e-10_m3_C": -2.65}]}, "magnetoresistance": {"about": "The rise of the resistivity in a field, in % and to no finer than 0.001, for equal paths. It depends only on the field times the path. A mean is over fields and currents along x, y and z. These values have no lab check.", "transverse_mean": {"r²SCAN": {"100 T nm": 1.4, "1000 T nm": 55.0}, "PBEsol": {"100 T nm": 1.9, "1000 T nm": 67.0}, "LAK": {"100 T nm": 1.3, "1000 T nm": 52.0}, "HSE06": {"100 T nm": 1.2, "1000 T nm": 46.0}, "r²SCAN with spin–orbit coupling": {"100 T nm": 1.4, "1000 T nm": 55.0}}, "longitudinal_mean": {"r²SCAN": {"100 T nm": 0.74, "1000 T nm": 18.0}, "PBEsol": {"100 T nm": 0.88, "1000 T nm": 19.0}, "LAK": {"100 T nm": 0.68, "1000 T nm": 16.0}, "HSE06": {"100 T nm": 0.6, "1000 T nm": 15.0}, "r²SCAN with spin–orbit coupling": {"100 T nm": 0.7, "1000 T nm": 17.0}}, "in_r²SCAN_at_100_T_nm": {"field along x": {"current along x": 0.69, "current along y": 1.0, "current along z": 1.3}, "field along y": {"current along x": 1.0, "current along y": 0.69, "current along z": 1.3}, "field along z": {"current along x": 1.9, "current along y": 1.9, "current along z": 0.85}}}, "Fermi_surface": {"r²SCAN": {"rho_lambda_1e-16_ohm_m2": {"along a": 11.4, "along c": 17.8, "mean": 13.0}, "mean_speed_1e5_m_s": 4.58, "ballistic_conductance_1e15_S_m2": {"(001)": 0.44, "(100)": 0.602, "(110)": 0.627, "(101)": 0.601, "(111)": 0.627}}, "PBEsol": {"rho_lambda_1e-16_ohm_m2": {"along a": 11.7, "along c": 16.8, "mean": 13.1}, "mean_speed_1e5_m_s": 4.39, "ballistic_conductance_1e15_S_m2": {"(001)": 0.464, "(100)": 0.602, "(110)": 0.604, "(101)": 0.601, "(111)": 0.606}}, "LAK": {"rho_lambda_1e-16_ohm_m2": {"along a": 12.1, "along c": 18.9, "mean": 13.7}, "mean_speed_1e5_m_s": 4.7, "ballistic_conductance_1e15_S_m2": {"(001)": 0.411, "(100)": 0.559, "(110)": 0.6, "(101)": 0.558, "(111)": 0.6}}, "HSE06": {"rho_lambda_1e-16_ohm_m2": {"along a": 13.1, "along c": 20.1, "mean": 14.8}, "mean_speed_1e5_m_s": 5.52, "ballistic_conductance_1e15_S_m2": {"(001)": 0.386, "(100)": 0.505, "(110)": 0.56, "(101)": 0.505, "(111)": 0.56}}, "r²SCAN with spin–orbit coupling": {"rho_lambda_1e-16_ohm_m2": {"along a": 11.5, "along c": 17.8, "mean": 13.0}, "mean_speed_1e5_m_s": 4.56, "ballistic_conductance_1e15_S_m2": {"(001)": 0.438, "(100)": 0.598, "(110)": 0.623, "(101)": 0.597, "(111)": 0.624}}}, "at_0_K": {"Hall_coefficient_1e-10_m3_C": {"r²SCAN": {"equal_mean_free_paths": {"field along a": 4.94, "field along c": -0.421, "mean": 3.15}, "equal_relaxation_times": {"field along a": 6.67, "field along c": -0.732, "mean": 4.2}}}, "largest_change_of_a_component_with_finer_meshes_and_sheets_in_r²SCAN": {"equal_mean_free_paths": {"1e-10_m3_C": 0.003, "percent_of_the_largest_component": 0.1}, "equal_relaxation_times": {"1e-10_m3_C": 0.008, "percent_of_the_largest_component": 0.1}}}, "copper_calculated_likewise": {"Hall_coefficient_at_295_K_1e-10_m3_C": {"with_the_phonons'_scattering": {"r²SCAN": -0.399, "PBEsol": -0.389, "RPBE": -0.477}, "equal_mean_free_paths": {"r²SCAN": -0.357, "PBEsol": -0.358, "LAK": -0.35, "HSE06": -0.375}, "equal_relaxation_times": {"r²SCAN": -0.452, "PBEsol": -0.453, "LAK": -0.444, "HSE06": -0.472}}, "transverse_magnetoresistance_at_100_T_nm_percent": {"r²SCAN": 0.027, "PBEsol": 0.027, "LAK": 0.027, "HSE06": 0.028}}, "structure_in_r²SCAN": {"conventional_cell": {"lengths_A": [3.0945, 3.0945, 13.9447], "angles_deg": [90.0, 90.0, 90.0]}, "primitive_vectors_A": [[-1.5473, 1.5473, 6.9723], [1.5473, -1.5473, 6.9723], [1.5473, 1.5473, -6.9723]], "fractional_sites": [["Zr", 0.3315, 0.3315, 0.0], ["Zr", 0.6685, 0.6685, 0.0], ["Cd", 0.0, 0.0, 0.0]]}, "notes_on_the_results": {"doubts": ["In HSE06 the program warned of a possible lower state, with a gap or unpaired spins, though true metals can get that warning too. None was searched for.", "For a field along at least one axis, the Hall coefficient's sign depends on the scattering."]}, "run_times": ["r²SCAN relaxation of the crystal, with a search for lower electronic states, in our DFT code (3 atoms): 329 s on 32 vCPUs (AMD EPYC).", "r²SCAN Fermi sheets at 295 K, with their orbits in a magnetic field, in our DFT code (3 atoms): 393 s on 16 vCPUs (Intel Xeon).", "r²SCAN Fermi sheets at 0 K, with their orbits in a magnetic field, in our DFT code, 2 runs (3 atoms): 25 to 100 s each on 16 vCPUs (AMD EPYC, AMD EPYC 9755).", "PBEsol Fermi sheets at 295 K, with their orbits in a magnetic field, in our DFT code (3 atoms): 137 s on 16 vCPUs (Intel Xeon).", "LAK Fermi sheets at 295 K, with their orbits in a magnetic field, in our DFT code (3 atoms): 128 s on 16 vCPUs (Intel Xeon).", "HSE06 Fermi sheets at 295 K, with their orbits in a magnetic field, in our DFT code (3 atoms): 237 s on 16 vCPUs (Intel Xeon).", "r²SCAN with spin–orbit coupling Fermi sheets at 295 K, with their orbits in a magnetic field, in our DFT code (3 atoms): 327 s on 16 vCPUs (Intel Xeon).", "r²SCAN phonons and their Hall coefficient, in our DFT code (3 atoms): 939 s on 32 vCPUs (AMD EPYC).", "PBEsol relaxation of the crystal, with a search for lower electronic states, in our DFT code (3 atoms): 539 s on 32 vCPUs (Intel Xeon).", "PBEsol phonons and their Hall coefficient, in our DFT code (3 atoms): 986 s on 32 vCPUs (Intel Xeon).", "RPBE relaxation of the crystal, with a search for lower electronic states, in our DFT code (3 atoms): 377 s on 32 vCPUs (AMD EPYC 9755).", "RPBE phonons and their Hall coefficient, in our DFT code (3 atoms): 861 s on 32 vCPUs (Intel Xeon)."]}